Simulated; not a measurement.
{"formula": "Y2MnCoGe2C", "space_group": "Cm", "property": "electric field gradients and quadrupole couplings", "method": {"name": "r²SCAN", "program": "dft", "known_error": "In our tests on 74 crystals, none a known magnet or with a U, 83 quadrupole couplings lay typically 10% from the measured ones, but small ones can be far off, and in four salts with nearly degenerate d orbitals Fe's Mössbauer splittings were mostly 1.6 to 3 times too large."}, "notes": ["The gradients are for atoms at rest. Vzz is the tensor's principal value of largest size. A coupling is the size of eQVzz/h, for the isotope's tabulated quadrupole moment Q (Stone, IAEA, INDC(NDS)-0833, 2021). A site's number counts its element's sites in the structure's order.", "The gradients are those of the magnetic state, whose order, uneven filling of the orbitals or slight distortion can give a site a gradient or an asymmetry that the structure's symmetry forbids. Where it makes a site's atoms differ, the largest is given. An NQR line leaves out the hyperfine field of that order, which would split it.", "The remaining notes are on the crystal's structure and ground state.", "r²SCAN puts the magnetic metals Cr, Fe and Co too low in energy beside many of their compounds, so one that has been made can seem unstable, most of all where that element is among its competing phases.", "r²SCAN can give a metal moments that are too large, or that the real one lacks, and can choose the wrong order."], "structure": {"cell": {"a": 10.789, "b": 3.909, "c": 6.907, "beta": 127.31}, "sites": [["Y", "2a", 0, 0, 0], ["Y", "2a", 0.1257, 0, 0.579], ["Mn", "2a", 0.3659, 0, 0.206], ["Co", "2a", 0.7592, 0, 0.3723], ["Ge", "2a", 0.4054, 0, 0.5962], ["Ge", "2a", 0.7087, 0, 0.975], ["C", "2a", 0.5659, 0, 0.2927]], "relaxed_in": "r²SCAN", "starting_structure": "a calculated one from the Open Quantum Materials Database"}, "values": {"sites": {"Y1": {"Vzz_1e21_V_per_m2": -2.91, "asymmetry": 0.32}, "Y2": {"Vzz_1e21_V_per_m2": -2.46, "asymmetry": 0.78}, "Mn": {"Vzz_1e21_V_per_m2": -5.04, "asymmetry": 0.08, "isotope": "55Mn", "quadrupole_coupling_size_MHz": 40.2, "highest_NQR_line_MHz": 12.1}, "Co": {"Vzz_1e21_V_per_m2": -1.87, "asymmetry": 0.52, "Vzz_axis": "along b", "isotope": "59Co", "quadrupole_coupling_size_MHz": 18.9, "highest_NQR_line_MHz": 3.94}, "Ge1": {"Vzz_1e21_V_per_m2": 10.8, "asymmetry": 0.1, "isotope": "73Ge", "quadrupole_coupling_size_MHz": 51.2, "highest_NQR_line_MHz": 8.53}, "Ge2": {"Vzz_1e21_V_per_m2": 8.99, "asymmetry": 0.57, "isotope": "73Ge", "quadrupole_coupling_size_MHz": 42.6, "highest_NQR_line_MHz": 6.91}, "C": {"Vzz_1e21_V_per_m2": -2.44, "asymmetry": 0.47}}}, "ground_state": {"method": "r²SCAN", "program": "dft", "energy_above_hull_meV_per_atom": 8, "magnetic_order": "antiferromagnetic"}, "notes_on_the_results": {"notes": ["By Löwdin's projections, Co's d orbitals hold 7.82 electrons, and dxy + dx²−y² − (dxz + dyz)/2 − dz² is −0.18, with z along the axis of Vzz. These counts move charge from anions to cations, so they compare only between sites with like neighbours, and to about 0.03 electron. A positive imbalance makes Vzz more positive, but uneven p orbitals, which aren't counted, often outweigh it.", "At Y1, Y2, Mn, Ge1, Ge2 and C, a coarser mesh of k-points may change the gradient by up to a quarter, or by 0.04 × 10²¹ V/m² where it is small."]}, "run_times": {"this_property": ["r²SCAN single point with electric field gradients, 2 runs (14 atoms, spin-polarised): 62 s (432 k-points) and 2.5 min (960 k-points) on 16 vCPUs (AMD EPYC).", "r²SCAN single point (14 atoms, 432 k-points, spin-polarised): 1.7 min on 16 vCPUs (AMD EPYC).", "Together these used 82 vCPU-minutes."]}}